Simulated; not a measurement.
{"series": "Capture at the (+1/0) level of Li_i in wurtzite GaN, alone and with a neighbouring defect", "what_changes": "the neighbour", "about": "These values are gathered from the members' own records, and the series may have further members that aren't given here. A pair of members is compared in the methods that have both. The methods disagree on it if two put it in opposite orders, each by more than any stated margin, and it's otherwise too close to tell if one is within that margin. Signs are counted likewise. A percentage is null where the mean size is within the margin. Agreement between methods doesn't show that they're right.", "quantities": [{"quantity": "the level above the valence band, in eV", "methods_and_checks": ["DFT, in supercells of 120 to 224 sites, with the screened hybrid HSE06, r²SCAN with 1/ε∞ of exact exchange (DD-r²SCAN), the middle-range hybrid HISS and plain r²SCAN. Each has its own band edges and its own curves, along the line between the two charges' minima. A small v is a vacancy. HSE06's levels passed their lab check, missing 55 measured ones, mostly in Si, Ge and GaN, by 0.13 eV on average (10% of the gap), while HISS's and r²SCAN's failed it. HSE06's differences within a host missed by 0.14 eV, nearly their own mean size, its only three in oxides were about 0.4 eV too shallow, and no gate oxide or silicon nitride was checked."], "members": [{"member": "Li_Ga–Li_i", "note": "Its own record has further notes. It's outside the gap in r²SCAN.", "HSE06": 0.23, "DD-r²SCAN": 0.52, "HISS": 0.63, "r²SCAN": -0.14}, {"member": "Ca_Ga–Li_i", "note": "Its own record has further notes. It's outside the gap in r²SCAN.", "HSE06": 0.32, "DD-r²SCAN": 0.61, "HISS": 0.67, "r²SCAN": -0.06}, {"member": "Mn_Ga–Li_i", "HSE06": 1.11, "DD-r²SCAN": 1.25, "HISS": 1.16, "r²SCAN": 0.93}, {"member": "Fe_Ga–Li_i", "note": "Its own record has further notes.", "HSE06": 1.95, "DD-r²SCAN": 2.28, "HISS": 1.99, "r²SCAN": 1.7}], "agreement": {"margin": 0.03, "all methods": {"on_each_member's_sign": {"agree": 2, "disagree": 2}, "on_each_pair's_order": {"agree": 6, "disagree": 0}}, "DD-r²SCAN against HSE06": {"on_each_member's_sign": {"agree": 4, "disagree": 0}, "on_each_pair's_order": {"agree": 6, "disagree": 0}, "mean_difference": 0.262, "mean_absolute_difference_as_percent_of_the_mean_size": 29.1, "mean_absolute_difference_in_changes_between_members_as_percent_of_their_mean_size": 9.6}, "HISS against HSE06": {"on_each_member's_sign": {"agree": 4, "disagree": 0}, "on_each_pair's_order": {"agree": 6, "disagree": 0}, "mean_difference": 0.21, "mean_absolute_difference_as_percent_of_the_mean_size": 23.3, "mean_absolute_difference_in_changes_between_members_as_percent_of_their_mean_size": 23.2}, "r²SCAN against HSE06": {"on_each_member's_sign": {"agree": 2, "disagree": 2}, "on_each_pair's_order": {"agree": 6, "disagree": 0}, "mean_difference": -0.295, "mean_absolute_difference_as_percent_of_the_mean_size": 32.7, "mean_absolute_difference_in_changes_between_members_as_percent_of_their_mean_size": 12.1}}}, {"quantity": "the mean of the two charges' relaxation energies, in eV", "methods_and_checks": ["DFT, in supercells of 120 to 224 sites, with the screened hybrid HSE06, r²SCAN with 1/ε∞ of exact exchange (DD-r²SCAN), the middle-range hybrid HISS and plain r²SCAN. Each has its own band edges and its own curves, along the line between the two charges' minima. A small v is a vacancy. These missed their lab check: 20 in HSE06, mostly in GaN, were too large by 0.17 eV on average (53% of their mean), as an offset and not a factor, though changes within a host were good to 28%."], "members": [{"member": "Li_Ga–Li_i", "note": "Its own record has further notes. HSE06's and DD-r²SCAN's rest on an extended curve.", "HSE06": 0.54, "DD-r²SCAN": 0.62, "HISS": 0.77, "r²SCAN": 0.17}, {"member": "Ca_Ga–Li_i", "note": "Its own record has further notes. HSE06's and r²SCAN's rest on an extended curve.", "HSE06": 0.58, "DD-r²SCAN": 0.62, "HISS": 0.72}, {"member": "Mn_Ga–Li_i", "HSE06": 0.7, "DD-r²SCAN": 0.69, "HISS": 0.77, "r²SCAN": 0.6}, {"member": "Fe_Ga–Li_i", "note": "Its own record has further notes.", "DD-r²SCAN": 0.67, "HISS": 0.72, "r²SCAN": 0.58}]}, {"quantity": "the classical barrier to capturing an electron, in eV, where the level is in the gap and the curves give one under 2.5", "methods_and_checks": ["DFT, in supercells of 120 to 224 sites, with the screened hybrid HSE06, r²SCAN with 1/ε∞ of exact exchange (DD-r²SCAN), the middle-range hybrid HISS and plain r²SCAN. Each has its own band edges and its own curves, along the line between the two charges' minima. A small v is a vacancy. These missed their lab check: half of 16 in HSE06 were 0.12 to 2.3 eV where the measured activation energy is under 0.09, so a high one doesn't show that the real capture is slow."], "members": [{"member": "Li_Ga–Li_i", "note": "Its own record has further notes. HSE06's is over 2.5. HISS's rests on an extended curve."}, {"member": "Ca_Ga–Li_i", "note": "Its own record has further notes."}, {"member": "Mn_Ga–Li_i"}, {"member": "Fe_Ga–Li_i", "note": "Its own record has further notes. DD-r²SCAN's rests on an extended curve.", "r²SCAN": 0.01}]}, {"quantity": "the classical barrier to capturing a hole, in eV, where the level is in the gap and the curves give one under 2.5", "methods_and_checks": ["DFT, in supercells of 120 to 224 sites, with the screened hybrid HSE06, r²SCAN with 1/ε∞ of exact exchange (DD-r²SCAN), the middle-range hybrid HISS and plain r²SCAN. Each has its own band edges and its own curves, along the line between the two charges' minima. A small v is a vacancy. These missed their lab check: half of 16 in HSE06 were 0.12 to 2.3 eV where the measured activation energy is under 0.09, so a high one doesn't show that the real capture is slow."], "members": [{"member": "Li_Ga–Li_i", "note": "Its own record has further notes. DD-r²SCAN's rests on an extended curve.", "HSE06": 0.05, "DD-r²SCAN": 0.0, "HISS": 0.0}, {"member": "Ca_Ga–Li_i", "note": "Its own record has further notes. HSE06's and DD-r²SCAN's rest on an extended curve.", "HSE06": 0.02, "DD-r²SCAN": 0.0, "HISS": 0.0}, {"member": "Mn_Ga–Li_i", "note": "HSE06's, DD-r²SCAN's, HISS's and r²SCAN's rest on an extended curve.", "HISS": 0.09, "r²SCAN": 0.07}, {"member": "Fe_Ga–Li_i", "note": "Its own record has further notes."}]}]}